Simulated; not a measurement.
{"formula": "C26H20FeN10O4S2", "space_group": "P-1", "property": "orbital make-up of the electronic states", "method": {"name": "r²SCAN+rVV10, with Löwdin's projections of the states", "program": "our DFT code", "known_error": "In our tests on 61 crystals, our DFT code and VASP agreed within 0.05 eV on a centre and 1 point on a share nine times in ten, but another choice of orbitals often changes a share by 10 to 60% of itself, and typically moves a centre by 0.1 eV, or by 0.3 for an early metal's d and 0.7 for a metal's p."}, "notes": ["Our DFT code projects the states on free atoms' orbitals, made orthogonal by Löwdin's method, and our own script averages over energy, so counts and shares are approximate.", "The remaining notes are on the crystal's structure and ground state.", "Without a U, the gap in r²SCAN+rVV10 of a compound with moments on an open d shell can be several times too narrow.", "r²SCAN+rVV10 can choose the wrong magnetic order, or give one to a crystal that really has none."], "caution": "The crystal's structure or ground state is in some doubt; see the notes after the results.", "structure": {"cell": {"a": 8.126, "b": 8.455, "c": 10.272, "alpha": 85.52, "beta": 76.73, "gamma": 78.51}, "sites": [["Fe", "1a", 0, 0, 0], ["C", "2i", 0.0581, 0.3752, 0.3165], ["C", "2i", 0.0647, 0.4501, 0.1894], ["C", "2i", 0.0745, 0.7158, 0.6238], ["C", "2i", 0.1428, 0.951, 0.2582], ["C", "2i", 0.1853, 0.3875, 0.3841], ["C", "2i", 0.2108, 0.861, 0.4749], ["C", "2i", 0.2234, 0.2153, 0.787], ["C", "2i", 0.2503, 0.9452, 0.3471], ["C", "2i", 0.3097, 0.5422, 0.1964], ["C", "2i", 0.3108, 0.0926, 0.1009], ["C", "2i", 0.3135, 0.4716, 0.3225], ["C", "2i", 0.3949, 0.0184, 0.3093], ["C", "2i", 0.4248, 0.0921, 0.1831], ["O", "2i", 0.0764, 0.781, 0.4989], ["O", "2i", 0.1873, 0.7821, 0.9399], ["N", "2i", 0.1412, 0.1275, 0.8552], ["N", "2i", 0.1706, 0.0239, 0.1371], ["N", "2i", 0.1873, 0.5321, 0.131], ["N", "2i", 0.1967, 0.7521, 0.6719], ["N", "2i", 0.2851, 0.8465, 0.5758], ["H", "2i", 0.0327, 0.5559, 0.8657], ["H", "2i", 0.0299, 0.8957, 0.2844], ["H", "2i", 0.1828, 0.6837, 0.9985], ["H", "2i", 0.2013, 0.7539, 0.8465], ["H", "2i", 0.1858, 0.3313, 0.4826], ["H", "2i", 0.3309, 0.1498, 0.0019], ["H", "2i", 0.4078, 0.61, 0.1457], ["H", "2i", 0.4159, 0.481, 0.3711], ["H", "2i", 0.4807, 0.0177, 0.3759], ["H", "2i", 0.4633, 0.852, 0.8526], ["S", "2i", 0.3361, 0.336, 0.6951]], "relaxed_in": "r²SCAN+rVV10", "starting_structure": "a measured one from the Crystallography Open Database"}, "values": {"filled_shells": null, "shares_of_the_band_edges_percent": null}, "ground_state": {"method": "r²SCAN+rVV10", "program": "our DFT code", "energy_above_hull_meV_per_atom": 267, "magnetic_order": "ferromagnetic", "kind_of_order_is_decided_in_this_method": false}, "notes_on_the_results": {"notes": ["A run for this analysis departs from the ground state's: a moment differs by 2.00 μB and the gap between the same k-points is 0.87 eV in place of 0.38. So one of the two isn't converged, or they are in different states. For that reason its figures, which follow, don't count as the crystal's values. Filled states per atom, of the shells that this analysis covers, with their centre, and in brackets their mean energies around the 10% and the 90% mark: Fe 3d, 6.3 electrons at −1.56 eV (−5.10 to −0.12); C 2p, 2.3 electrons at −6.50 eV (−9.73 to −3.22); O 2p, 4.3 electrons at −6.64 eV (−9.83 to −3.62); N 2p, 3.3 electrons at −5.43 eV (−9.60 to −2.64); H 1s, 0.6 electrons at −7.62 eV (−10.03 to −5.02); S 3p, 4.3 electrons at −3.03 eV (−6.85 to −1.46). Energies are from the valence-band top, and states are counted down to −12 eV. A shell may have gaps between its marks, and a little weight in a distant band can pull either one far out.", "A run for this analysis departs from the ground state's: a moment differs by 2.00 μB and the gap between the same k-points is 0.87 eV in place of 0.38. So one of the two isn't converged, or they are in different states. For that reason its figures, which follow, don't count as the crystal's values. States within 0.3 eV of the valence-band top: 84% Fe 3d, 7% S 3p, 5% C 2p and 2% N 2p. The highest filled state itself is 84% Fe 3d, 9% S 3p, 5% C 2p and 2% N 2p. States within 0.3 eV of the conduction-band bottom: 69% C 2p, 11% N 2p, 9% Fe 3d, 7% O 2p and 4% in other orbitals. The lowest empty state itself is 77% C 2p, 11% N 2p, 8% O 2p, 1% Fe 3d and 3% in other orbitals. The analysis covers only Fe 3d, C 2p, O 2p, N 2p, H 1s and S 3p, so any other shell, such as the s of Fe, counts among the other orbitals, however large its part. The other spin's edge lies 1.63 eV below the top and 0.02 eV above the bottom. The top and the bottom have the same spin.", "The remaining notes are on the crystal's structure and ground state.", "Its volume ends 6% smaller than in the measured structure from which it began. The calculation leaves out thermal and zero-point expansion.", "The magnetic order is undecided, since the lowest states are too close to rank with confidence. The spins lie 8.1 Å or more apart and hardly couple, so they would be paramagnetic at all but the lowest temperatures."]}, "run_times": {"this_property": ["Our DFT code, r²SCAN+rVV10 single point with density of states, 2 runs (63 atoms, 294-point k-mesh for the density of states, spin-polarised): 19 min (48 k-points) and 37 min (150 k-points) on 16 vCPUs (Intel Xeon)."]}}